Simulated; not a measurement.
{"formula": "Cu7Se2S2", "space_group": "Cmmm", "property": "Bader charges", "method": {"name": "r²SCAN, with Bader's analysis of the density", "program": "our DFT code", "known_error": "In our tests on over 100 crystals, our DFT code's and VASP's mean charges of an element differed by 0.01 e in the median, and by about 0.3 e at most, in perchlorates, where our DFT code's match a calculation with all the electrons."}, "notes": ["A Bader charge is not an oxidation state: in a salt it's usually smaller, and in an alloy it also counts how the atoms share the space.", "Our own script averages the atoms' charges, and gives any maximum of the density on a bond between two like atoms of a non-metal or metalloid to those atoms.", "Electrons between the atoms, as in an electride, count as an atom's unless the density has a maximum there."], "structure": {"cell": {"a": 7.74, "b": 7.725, "c": 5.855}, "sites": [["Cu", "2a", 0, 0, 0], ["Cu", "4l", 0, 0.5, 0.2872], ["Cu", "8m", 0.25, 0.25, 0.229], ["Se", "4j", 0, 0.2261, 0.5], ["S", "4g", 0.2793, 0, 0]], "relaxed_in": "r²SCAN", "starting_structure": "a calculated one from the Alexandria database"}, "values": {"mean_charges_e": {"Cu": 0.46, "Se": -0.7, "S": -0.9}, "mean_basin_volumes_Å3": {"Cu": 13.0, "Se": 23.8, "S": 18.1}}, "ground_state": {"method": "r²SCAN", "program": "our DFT code", "energy_above_hull_meV_per_atom": 72, "magnetic_order": "none"}, "run_times": {"this_property": ["Our DFT code, r²SCAN single point with Bader charges (11 atoms, 500 k-points): 71 s on 4 vCPUs (Intel Xeon)."]}}